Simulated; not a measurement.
{"formula": "CaLa2In3", "space_group": "P-3m1", "property": "optical response and colour of a metal", "method": {"name": "r²SCAN", "program": "dft", "known_error": "In our tests on 21 metals, its reflectance near 633 nm missed the measured one by 4 percentage points in the median, but by 19 to 28 in copper, TiN and AuAl₂, and in an earlier test by 38 in VN."}, "notes": ["The spectrum is that of independent particles, without local fields or spin–orbit coupling. The free electrons' damping isn't calculated, but taken as 0.1 eV. The transitions between bands are smeared by 0.1 eV, and their lifetimes, which would smooth peaks and dips, are left out.", "A reflectance is a flat surface's at normal incidence, and the colour is that of its mirror reflection in daylight. They and ε are means over polarisations. The film is free-standing and has that mean ε, and the sunlight is AM1.5G. The sphere is far smaller than the wavelength, and a value for a range is a mean over photon energy.", "r²SCAN misplaces the f levels of La, so the transitions from or to them are unreliable.", "The lowest plasmon is taken as the first energy at which ε₁ rises through zero with an ε₂ under 2, or under 5 if that zero is sharp. The strongest peak of energy loss can lie far higher. Over 8 eV ε₁ often grazes zero, so the plasmon can be many eV wide, and another zero could have counted. Its energy hasn't been tested against measurement."], "values": {"unscreened_plasma_energy_of_free_electrons_eV": 3.21, "least_unscreened_plasma_energy_over_polarisations_eV": 3.16, "polarisation_of_plasmon_and_onset": "none, as they are those of the mean ε", "lowest_plasmon_eV": 10.2, "interband_onset_eV": null, "reflectance_percent": {"450 nm": 62, "550 nm": 65, "633 nm": 61, "650 nm": 60}, "permittivity_at_633_nm": {"ε1": -4.6, "ε2": 26}, "interband_ε2": {"0.5 eV": 39, "0.75 eV": 29, "1 eV": 30, "1.25 eV": 30, "1.5 eV": 30, "2 eV": 26, "3 eV": 7.6, "5 eV": 5.3}, "plasmonic_quality_−ε1/ε2_at_633_nm": 0.18, "colour_CIELAB": {"L*": 84, "a*": -3, "b*": 2, "C*": 4}, "sunlight_absorbed_by_an_opaque_piece_percent": 39, "daylight_through_a_10_nm_film_percent": 21, "width_of_hyperbolic_range_eV": 0.0, "absorption_of_a_small_sphere_in_water_um2_per_um3": {"400 to 700 nm": 19, "700 to 1350 nm": 4.7}, "mean_interband_ε2_from_800_to_2500_nm": 30}, "structure": {"cell": {"a": 5.54, "c": 13.655}, "sites": [["Ca", "2d", "1/3", "2/3", 0.1673], ["La", "1a", 0, 0, 0], ["La", "1b", 0, 0, 0.5], ["La", "2d", "1/3", "2/3", 0.6752], ["In", "2c", 0, 0, 0.2485], ["In", "2d", "1/3", "2/3", 0.4172], ["In", "2d", "1/3", "2/3", 0.9189]], "relaxed_in": "r²SCAN", "starting_structure": "a calculated one from the Alexandria database"}, "ground_state": {"method": "r²SCAN", "program": "dft", "energy_above_hull_meV_per_atom": 11, "magnetic_order": "none"}, "notes_on_the_results": {"notes": ["The mean ε₁ first rises through zero at 0.77 eV, but with an ε₂ of 32 that is too damped to count as a plasmon. The lowest zero that is sharp, or has little loss, is the plasmon at 10.20 eV.", "Up to 8 eV, the mean ε₂ of the transitions between bands has a local peak of 7.0 at 5.6 eV. It is already over 1 at 0.3 eV, the lowest energy that is looked at, so no onset is given. A clear window, in which it stays under 1 just above the plasmon, is looked for only where the plasmon lies under 5 eV.", "Between 0.5 and 5 eV, a small sphere of it in water absorbs with its most prominent peak at 4.53 eV, where its cross-section for each volume is 95 μm² per μm³ and ε is −2.1 + 4.7i. The sphere's plasmon needs ε₁ near −3.5 and a small ε₂.", "From 0.76 eV to 0.98 eV, ε₁ is negative for one polarisation and positive for another, and that is the widest of several such stretches. But to count as hyperbolic it has to be larger in size than ε₂ in both, and no such range is 0.05 eV wide. Within that stretch it comes nearest at 0.88 eV, where ε is 3.9 + 30i across c and −1.4 + 36i along c."]}, "run_times": {"this_property": ["r²SCAN single point with independent-particle optics (12 atoms, 243 k-points, 229 bands, k·p interpolation between the k-points): 1.7 min on 4 vCPUs (AMD EPYC)."]}}